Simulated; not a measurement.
{"material": "amorphous Al₇₁Mg₂₉ oxide", "nominal_atomic_percent": {"Al": 30.15, "Mg": 12.31, "O": 57.54}, "how_its_cells_were_made": "The learned potential PET-MAD-S 1.6 cooled 6 melts of about 99 atoms (starting temperature 3100 to 3300 K) at 69 to 72 K/ps, with its pressure corrected to DFT's, to 45% of their starting temperature, and then to 300 K in a few ps. VASP, in r²SCAN+rVV10 without spin, then relaxed each glass's atoms and volume at 0 K. Springs kept the hot anions from pairing. So fast a quench leaves more disorder than a real glass has, and the composition may really crystallise or unmix.", "cell": "Number 4 of 6. One cell's values scatter about the glass's.", "atoms_in_the_cell": {"Al": 30, "Mg": 12, "O": 57}, "structure": {"method": "A learned potential's quench, last relaxed in r²SCAN+rVV10 by our DFT code.", "cubic_cell_side_angstrom": 10.221, "positions_angstrom": {"Al": [[5.09, 4.08, 5.47], [2.41, 8.57, 5.32], [7.66, 7.55, 3.83], [4.06, 0.47, 9.94], [7.39, 2.85, 6.02], [2.29, 2.68, 8.22], [5.63, 7.8, 8.59], [5.55, 5.13, 8.16], [5.83, 8.79, 1.45], [1.28, 9.35, 0.81], [5.04, 7.15, 5.66], [10.05, 5.25, 3.97], [9.96, 3.49, 1.4], [1.82, 1.73, 1.95], [3.83, 1.26, 4.71], [8.24, 8.78, 9.79], [0.56, 7.72, 2.86], [5.42, 1.56, 2.22], [3.19, 3.76, 2.68], [2.16, 4.21, 5.4], [9.3, 3.15, 8.38], [8.27, 0.41, 7.23], [10.19, 6.27, 9.34], [9.06, 0.35, 2.11], [7.27, 3.9, 2.9], [0.02, 5.66, 6.79], [4.38, 3.4, 10.02], [9.66, 9.65, 4.86], [4.9, 2.34, 7.65], [1.91, 4.88, 0.5]], "Mg": [[3.2, 6.81, 2.86], [2.87, 6.39, 7.72], [8.58, 5.97, 1.4], [3.62, 9.6, 7.4], [3.31, 7.47, 0.1], [5.39, 5.81, 0.98], [0.35, 2.23, 5.89], [9.84, 1.11, 9.76], [7.24, 2.05, 10.19], [6.95, 0.02, 4.39], [0.48, 8.93, 7.7], [8.03, 7.29, 6.71]], "O": [[4.45, 6.49, 9.0], [4.59, 2.36, 5.88], [1.28, 6.18, 3.4], [2.22, 8.25, 7.05], [9.0, 3.11, 6.56], [1.56, 3.52, 1.92], [1.72, 5.53, 6.44], [6.27, 3.59, 7.19], [9.95, 7.16, 7.69], [9.83, 4.83, 8.3], [5.17, 0.19, 1.16], [6.5, 6.79, 4.84], [5.33, 1.86, 9.45], [3.4, 1.19, 8.26], [3.37, 5.24, 1.55], [4.34, 2.85, 1.61], [8.25, 8.65, 5.15], [6.75, 6.48, 7.97], [9.04, 4.18, 2.78], [3.65, 7.54, 4.63], [0.69, 3.79, 4.57], [9.2, 5.85, 5.42], [8.26, 0.13, 0.55], [8.26, 1.59, 8.5], [3.64, 4.34, 4.31], [2.53, 3.4, 9.91], [6.97, 8.85, 2.8], [5.79, 4.45, 9.88], [5.28, 0.87, 3.79], [4.01, 3.77, 8.18], [0.03, 9.28, 2.07], [8.87, 0.61, 3.81], [2.12, 2.82, 6.46], [8.13, 9.09, 8.04], [5.17, 8.4, 6.93], [4.65, 7.52, 1.63], [4.67, 5.55, 6.44], [4.07, 9.05, 9.3], [9.13, 6.94, 3.02], [0.06, 1.61, 1.6], [6.54, 8.3, 10.1], [6.98, 2.36, 2.02], [8.92, 3.11, 0.01], [2.47, 0.52, 0.82], [0.14, 5.15, 0.7], [9.94, 0.23, 6.41], [0.87, 8.7, 4.43], [1.82, 6.27, 9.48], [2.75, 1.92, 3.44], [1.97, 7.92, 1.56], [0.45, 9.54, 9.53], [3.11, 10.16, 5.52], [6.65, 3.67, 4.57], [9.06, 7.29, 0.04], [0.61, 2.2, 8.48], [6.84, 5.42, 2.16], [7.14, 1.08, 6.07]]}}, "density": {"method": "The volume that VASP's r²SCAN+rVV10 gave after the learned potential's quench.", "known_error": "It was 4% from the measured density (root mean square) in 45 oxide glasses and dense films.", "g_per_cm3": 3.13}, "thermal_conductivity": {"method": "Calculated by the harmonic theory of Allen and Feldman, in r²SCAN+rVV10 without spin, by our plane-wave PAW DFT code. That relaxed the cell's atoms again at its volume, to 0.003 eV/Å, and found its force constants by perturbation theory, at 500 eV and Γ. They were interpolated to 4×4×4 wavevectors, with the long-ranged forces of the Born charges. A mode's diffusivity sums its couplings to the others by the heat flux, and we gave that sum's delta function a Gaussian's standard deviation of 1.5 meV, which is four spacings of the lower half of the modes. The modes have Bose–Einstein statistics, and the structure is frozen at every temperature. Anharmonicity, the long free paths of sound waves, any electrons' heat and a film's interfaces are left out.", "known_error": "It usually reads low, and it failed its check on films. For about 55 bulk oxide glasses at room temperature, it gave a median 0.8 of the measured value, and 0.65 to 1.1 for eight in ten. About a quarter of those were measured as diffusivities, which we multiplied by our own heat capacities. For 19 oxide and nitride films the median was 0.8 too, but that range was 0.5 to 1.6, and it predicted the changes between one laboratory's films no better than assuming none. In–Zn and In–Ga–Zn oxides read 0.45 to 0.75, and no oxide of Hf or Zr could be checked. Other temperatures are nearly unchecked, and the cold values can be much lower still, as Si₃N₄'s was at 100 K.", "at_300_k_w_per_m_k": 1.53, "along_x_y_and_z_at_300_k_w_per_m_k": [1.47, 1.39, 1.71], "by_temperature_w_per_m_k": {"100 K": 0.587, "150 K": 0.935, "200 K": 1.2, "250 K": 1.39, "300 K": 1.53, "400 K": 1.7, "500 K": 1.8, "600 K": 1.86}}, "dielectric_response": {"method": "Perturbation theory in r²SCAN+rVV10 by our DFT code, on a shifted 2×2×2 mesh, with the ions' part from the harmonic modes at Γ. One soft mode can dominate that part in a cell.", "known_error": "These weren't themselves checked against measurements. In 356 oxide cells both constants were a median 2% above those of a method in VASP, whose static constant erred by about 25% against measured oxides. That one was 1.6 to 1.8 times too high for five of nine films with much La or Zr, and only 0.4 to 0.6 of the four highest measured constants, those of Nb₂O₅, SrTa₂O₆, LaLuO₃ and a bismuth borate.", "electronic_dielectric_constant": 2.83, "static_dielectric_constant": 9.21, "mean_born_charges_e": {"Al": 2.69, "Mg": 2.02, "O": -1.84}}, "run_times": ["r²SCAN+rVV10 relaxation, perturbation theory with a field and Allen–Feldman sums in our DFT code (99 atoms): 322 s on 16 vCPUs (AMD EPYC)."]}